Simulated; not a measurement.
{"formula": "Mg2Pd4SnSb", "space_group": "R-3m", "property": "Bader charges", "method": {"name": "r²SCAN, with Bader's analysis of the density", "program": "our DFT code", "known_error": "In our tests on over 100 crystals, our DFT code's and VASP's mean charges of an element differed by 0.01 e in the median, and by about 0.3 e at most, in perchlorates, where our DFT code's match a calculation with all the electrons."}, "notes": ["Sites are numbered by element in the order of the structure's list, and are given only where an element's atoms differ by 0.05 e or more.", "A Bader charge is not an oxidation state: in a salt it's usually smaller, and in an alloy it also counts how the atoms share the space.", "Our own script averages the atoms' charges, and gives any maximum of the density on a bond between two like atoms of a non-metal or metalloid to those atoms.", "Electrons between the atoms, as in an electride, count as an atom's unless the density has a maximum there.", "The values leave out spin–orbit coupling."], "structure": {"cell": {"a": 4.566, "c": 22.446}, "sites": [["Mg", "6c", 0, 0, 0.2507], ["Pd", "6c", 0, 0, 0.1241], ["Pd", "6c", 0, 0, 0.3742], ["Sn", "3a", 0, 0, 0], ["Sb", "3b", 0, 0, 0.5]], "relaxed_in": "r²SCAN", "starting_structure": "a calculated one from the Alexandria database"}, "values": {"mean_charges_e": {"Mg": 1.62, "Pd": -0.9, "Sn": 0.32, "Sb": 0.02}, "charges_of_unlike_sites_e": {"Pd1": -0.87, "Pd2": -0.93}, "mean_basin_volumes_Å3": {"Mg": 5.6, "Pd": 20.9, "Sn": 19.0, "Sb": 21.3}}, "ground_state": {"method": "r²SCAN", "program": "our DFT code", "energy_above_hull_meV_per_atom": 25, "magnetic_order": "none"}, "run_times": {"this_property": ["Our DFT code, r²SCAN single point with Bader charges (8 atoms, 864 k-points): 29 s on 4 vCPUs (AMD EPYC)."]}}